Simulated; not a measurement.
{"formula": "YTiAs2", "space_group": "R-3m", "property": "orbital make-up of the electronic states", "method": {"name": "r²SCAN, with Löwdin's projections of the states", "program": "our DFT code", "known_error": "In our tests on 61 crystals, our DFT code and VASP agreed within 0.05 eV on a centre and 1 point on a share nine times in ten, but another choice of orbitals often changes a share by 10 to 60% of itself, and typically moves a centre by 0.1 eV, or by 0.3 for an early metal's d and 0.7 for a metal's p."}, "notes": ["Our DFT code projects the states on free atoms' orbitals, made orthogonal by Löwdin's method, and our own script averages over energy, so counts and shares are approximate.", "A shell's centre is the mean energy of the middle 80% of its filled states, over all its element's atoms, and its marks are the means around their 10% and 90% points. Its count includes its share of the bonds, so a formally empty shell has one too.", "Energies are from the Fermi level, and states are counted down to −17 eV. A shell may have gaps between its marks, so its centre is a mean and needn't be a level. Weight in a distant band can pull a mark far out, and the centre too.", "Densities of states are of both spins, and are converged to about 5%, except beside narrow peaks and in dips. Those at the Fermi level are averaged over about 0.1 eV, so beside a steep edge they take in its tail.", "The rest of the states lies in shells that aren't named, such as most elements' outer s, or in no orbital, as between the atoms. Most metals' empty p shells aren't projected on, so their neighbours' counts and shares take in part of that weight.", "The d shell of Y is wide enough to take in part of the neighbours' states, so its weight in the filled states and at the Fermi level can be too high."], "caution": "The crystal's structure or ground state is in some doubt; see the notes after the results.", "values": {"filled_shells": {"Y 4d": {"electrons_per_atom": 2.1, "centre_eV": null, "lower_mark_eV": null, "upper_mark_eV": -1.1}, "Ti 3d": {"electrons_per_atom": 2.8, "centre_eV": -2.5, "lower_mark_eV": -5.9, "upper_mark_eV": -0.3}, "As 4s": {"electrons_per_atom": 1.6, "centre_eV": -11.32, "lower_mark_eV": -12.1, "upper_mark_eV": -10.2}, "As 4p": {"electrons_per_atom": 3.9, "centre_eV": -3.33, "lower_mark_eV": -4.9, "upper_mark_eV": -1.9}}, "states_at_the_fermi_level_per_eV_per_atom": 0.38, "mean_states_per_eV_per_atom_in_ranges_from_the_fermi_level": {"−1.5 to 0 eV": 0.23, "−0.3 to 0 eV": 0.39, "0 to 0.3 eV": 0.52, "0 to 1.5 eV": 0.89}, "shares_at_the_fermi_level_percent": {"Ti 3d": 67, "As 4p": 14, "Y 4d": 14, "As 4s": 1, "the rest": 4}, "states_at_the_fermi_level_per_eV_per_atom_of_its_element": {"Y 4d": 0.22, "Ti 3d": 1.01, "As 4s": 0.004, "As 4p": 0.11}}, "structure": {"cell": {"a": 3.879, "c": 19.056}, "sites": [["Y", "3a", 0, 0, 0], ["Ti", "3b", 0, 0, 0.5], ["As", "6c", 0, 0, 0.2405]], "relaxed_in": "r²SCAN", "starting_structure": "a calculated one from the Alexandria database"}, "ground_state": {"method": "r²SCAN", "program": "our DFT code", "energy_above_hull_meV_per_atom": 94, "magnetic_order": "antiferromagnetic", "kind_of_order_is_decided_in_this_method": false}, "notes_on_the_results": {"notes": ["Part of Y 4d lies far down, among the s bands, which pull its lower mark down to −10.0 eV, and can pull its centre too, which comes out at −3.57 eV, so neither is given as a value.", "Within 1.5 eV of the Fermi level the density of states, per eV and atom and averaged over about 0.1 eV, is highest (1.46) at +1.20 eV. Within 1.5 eV of the Fermi level it is lowest (0.14) at −1.05 eV.", "The remaining notes are on the crystal's structure and ground state.", "The magnetic order is undecided, since the lowest states are too close to rank with confidence. DFT often gives a metal weak moments that the real one lacks, so this one's may not be real."]}, "run_times": {"this_property": ["Our DFT code, r²SCAN single point with density of states (8 atoms, 11×11×11 k-mesh, 20×20×20 k-mesh for the density of states, spin-polarised): 75 s on 16 vCPUs (Intel Xeon)."]}}